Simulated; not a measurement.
{"formula": "AuAsSe4", "space_group": "P-1", "property": "relaxed structure and formation energy", "method": {"name": "r²SCAN+rVV10", "program": "dft", "known_error": "On crystals of molecules or chains in our tests, it missed measured formation enthalpies by 0.07 eV per atom and volumes by 3% on average. Its competing phases and elements may have used any of our builds. Put on one zero, their energies agreed within 0.13 meV per atom in nine of ten, but about one magnetic run in fifty ended in another state."}, "notes": ["The values with spin–orbit coupling rest on a further run, with no atom moved. All the others leave it out.", "The hull is built from a list of measured and predicted phases of these elements, in the same method. Most of those were relaxed by a learned potential and then loosely by DFT, which in a few left the potential's cell as it was.", "In our tests the cohesive energies of 22 transition metals missed by 0.4 eV per atom on average, and a compound carries its elements' errors in proportion.", "A label such as Au1 counts that element's sites, in the structure's order.", "The formation energy is relative to fcc Au, grey As and trigonal Se.", "Our list of phases has no other structure of this formula, so none was compared."], "caution": "Some of these results are doubtful; see the notes after them.", "values": {"formation_energy_eV_per_atom": 0.026, "energy_above_hull_meV_per_atom": 112, "cohesive_energy_eV_per_atom": 2.92, "band_gap_eV": 1.01, "gap_is_direct": false, "least_direct_gap_eV": 1.18, "density_g_per_cm3": 5.6, "volume_Å3_per_atom": 29.07, "magnetic_order": "none", "formation_energy_with_spin_orbit_eV_per_atom": 0.021, "band_gap_with_spin_orbit_eV": 1.01, "least_direct_gap_with_spin_orbit_eV": 1.19, "dimensions_of_bonding": 1, "is_polar": false, "nearest_neighbours_Å": {"As–Se": 2.33, "Au–Se": 2.48}, "neighbours": {"Au1 and Au2": "4 Se at 2.48 to 2.50 Å [AuSe₄ square]", "As": "4 Se (1 at 2.33, 2 at 2.34 and 1 at 2.36 Å) [AsSe₄ tetrahedron, angles 95 to 119°]", "Se1, Se2, Se3 and Se4": "1 As at 2.33 to 2.36 Å and 1 Au at 2.48 to 2.50 Å (As–Se–Au 86 to 88°)"}, "lowest_mixture_of_other_formulas": [{"formula": "As2Se3", "space_group": "P2_1/c", "share_of_atoms": 0.417, "formation_energy_eV_per_atom": -0.137, "structure_is_from": "the Materials Project"}, {"formula": "AuSe", "space_group": "C2/m", "share_of_atoms": 0.333, "formation_energy_eV_per_atom": -0.088, "structure_is_from": "the Materials Project"}, {"formula": "Se", "share_of_atoms": 0.25}], "energy_above_that_mixture_meV_per_atom": 112}, "structure": {"cell": {"a": 6.005, "b": 7.492, "c": 8.035, "alpha": 81.82, "beta": 97.93, "gamma": 81.14}, "sites": [["Au", "1a", 0, 0, 0], ["Au", "1h", 0.5, 0.5, 0.5], ["As", "2i", 0.1887, 0.7168, 0.7387], ["Se", "2i", 0.1407, 0.2502, 0.136], ["Se", "2i", 0.1503, 0.7395, 0.4442], ["Se", "2i", 0.3333, 0.9597, 0.847], ["Se", "2i", 0.4388, 0.4352, 0.8005]], "relaxed_in": "r²SCAN+rVV10", "before_relaxation": {"source": "a calculated one from the Alexandria database", "space_group": "P-1", "cell": {"a": 6.163, "b": 7.762, "c": 9.104, "alpha": 79.77, "beta": 86.69, "gamma": 81.34}, "sites": [["Au", "1a", 0, 0, 0], ["Au", "1h", 0.5, 0.5, 0.5], ["As", "2i", 0.2425, 0.7507, 0.7455], ["Se", "2i", 0.1152, 0.2189, 0.1418], ["Se", "2i", 0.271, 0.7989, 0.4833], ["Se", "2i", 0.3701, 0.9649, 0.8664], ["Se", "2i", 0.445, 0.4644, 0.7788]]}}, "notes_on_the_results": {"notes": ["DFT reaches this structure both by itself and after a learned potential has taken the relaxation's first steps. No distortion of lower symmetry was looked for, except any that an order of spins or orbitals brings, so the crystal may be unstable against one.", "The crystal's relaxation moved far from the starting structure.", "Through its 4 Se, each Au shares edges with 2 As. Through its 4 Se, As shares edges with 2 Au.", "The strongest bonds, judged by their lengths, form chains, and the shortest contact between those is Se–Se at 3.14 Å.", "No moments survive from a start with parallel spins.", "The band gap is indirect, from a point near k = (−0.25, 0.25, 0.2) to the zone-boundary point k = (0.5, 0, 0). The least direct gap lies at a point near k = (0.21, 0.03, 0.33). Here k is in the reciprocal axes of the conventional cell.", "At its size, the gap in r²SCAN+rVV10 is typically 20 to 40% too narrow, by our tests, and can be under half the real one."]}, "run_times": {"relaxation_and_ground_state": ["The learned potential PET-MAD, first guess at the structure, which DFT may not use (12 atoms): 12 s on 4 vCPUs (AMD EPYC).", "r²SCAN+rVV10 single point, 2 runs (12 atoms, spin-polarised): 9 s (24 k-points) and 12 s (36 k-points) on 16 vCPUs (AMD EPYC).", "r²SCAN+rVV10 single point (12 atoms, 24 k-points): 13 s on 4 vCPUs (AMD EPYC).", "r²SCAN+rVV10 relaxation, 5 runs (12 atoms): from 7 s (24 k-points, 2 steps) to 25 s (36 k-points, 13 steps) on 16 vCPUs (AMD EPYC), summing to 80 s.", "r²SCAN+rVV10 single point with band energies, 3 runs (12 atoms, 36 k-points): from 12 s (bands at 91 k-points) to 16 s (bands at 118 k-points) on 16 vCPUs (AMD EPYC), summing to 43 s.", "r²SCAN+rVV10+SOC single point with band energies (12 atoms, 24 k-points, bands at 14 k-points): 15 s on 16 vCPUs (AMD EPYC).", "Together these used 44 vCPU-minutes."]}}